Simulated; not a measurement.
{"formula": "MnNb4O12", "space_group": "P1", "property": "Bader charges", "method": {"name": "r²SCAN+U (U = 1.7 eV on Mn), with Bader's analysis of the density", "program": "our DFT code", "known_error": "In our tests on over 100 crystals, our DFT code's and VASP's mean charges of an element differed by 0.01 e in the median, and by about 0.3 e at most, in perchlorates, where our DFT code's match a calculation with all the electrons."}, "notes": ["Sites are numbered by element in the order of the structure's list, and are given only where an element's atoms differ by 0.05 e or more.", "A Bader charge is not an oxidation state: in a salt it's usually smaller, and in an alloy it also counts how the atoms share the space.", "Our own script averages the atoms' charges, and gives any maximum of the density on a bond between two like atoms of a non-metal or metalloid to those atoms.", "The remaining notes are on the crystal's structure and ground state.", "In our tests on oxides, the gap in r²SCAN with a U missed measured ones by 0.5 eV on average, and was about as often too wide as too narrow.", "r²SCAN+U can choose the wrong magnetic order, or give one to a crystal that really has none."], "values": {"mean_charges_e": {"Mn": 2.0, "Nb": 2.88, "O": -1.13}, "charges_of_unlike_sites_e": {"O1": -1.11, "O2": -1.14, "O3": -1.1, "O4": -1.08, "O5": -1.18, "O6": -1.11, "O7": -1.07, "O8": -1.09, "O9": -1.14, "O10": -1.18, "O11": -1.21, "O12": -1.11}, "mean_basin_volumes_Å3": {"Mn": 6.7, "Nb": 9.3, "O": 14.0}}, "structure": {"cell": {"a": 5.067, "b": 5.544, "c": 7.592, "alpha": 83.86, "beta": 88.9, "gamma": 89.72}, "sites": [["Mn", "1a", 0.0003, -0.001, 0.0002], ["Nb", "1a", 0.0119, 0.6032, 0.7944], ["Nb", "1a", 0.4707, 0.1175, 0.2945], ["Nb", "1a", 0.5098, 0.1384, 0.7801], ["Nb", "1a", 0.9732, 0.6076, 0.3171], ["O", "1a", 0.1029, 0.6827, 0.0587], ["O", "1a", 0.1865, 0.9547, 0.7784], ["O", "1a", 0.1899, 0.3416, 0.3588], ["O", "1a", 0.2998, 0.8417, 0.3687], ["O", "1a", 0.3232, 0.138, 0.055], ["O", "1a", 0.3353, 0.4616, 0.7553], ["O", "1a", 0.6047, 0.1281, 0.5534], ["O", "1a", 0.6851, 0.4496, 0.2565], ["O", "1a", 0.7236, 0.8578, 0.8804], ["O", "1a", 0.8155, 0.9711, 0.2159], ["O", "1a", 0.8363, 0.3024, 0.8892], ["O", "1a", 0.8769, 0.6437, 0.5706]], "relaxed_in": "r²SCAN+U (U = 1.7 eV on Mn)", "starting_structure": "a calculated one from the Materials Project"}, "ground_state": {"method": "r²SCAN+U", "program": "our DFT code", "energy_above_hull_meV_per_atom": 53, "magnetic_order": "antiferromagnetic"}, "run_times": {"this_property": ["Our DFT code, r²SCAN+U single point with Bader charges (34 atoms, 100 k-points, spin-polarised): 91 s on 16 vCPUs (AMD EPYC)."]}}